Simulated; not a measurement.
{"formula": "Cu2Mg3Si4O14", "space_group": "C2/c", "property": "refractive index and optical absorption", "method": {"name": "r²SCAN by independent particles, moved to HSE06's gap, without excitons, local fields, phonons or spin–orbit coupling", "program": "dft"}, "notes": ["The onsets share the error of HSE06's gap. In our one test on a compound with trivalent Cu, Ag or Au, the mixed-valent AgO, HSE06's gap was a few tenths of an eV narrower than the measured one, though it often overstates other metals' gaps between d levels.", "The remaining notes are on the crystal's structure and ground state.", "In our tests on oxides and fluorides of Cu or Ag that is beyond divalent, the gap in r²SCAN was typically 45 to 65% narrower than HSE06's, which may itself be too wide."], "caution": "Some of these results are doubtful; see the notes after them.", "structure": {"cell": {"a": 16.966, "b": 7.572, "c": 9.881, "beta": 125.06}, "sites": [["Cu", "4a", 0, 0, 0], ["Cu", "4e", 0, 0.218, 0.25], ["Mg", "4e", 0, 0.6032, 0.25], ["Mg", "8f", 0.1617, 0.0963, 0.8742], ["Si", "8f", 0.1175, 0.3716, 0.6045], ["Si", "8f", 0.1822, 0.2536, 0.1939], ["O", "8f", 0.047, 0.4039, 0.4068], ["O", "8f", 0.0642, 0.0498, 0.4065], ["O", "8f", 0.0712, 0.2569, 0.6811], ["O", "8f", 0.1155, 0.0924, 0.1867], ["O", "8f", 0.1462, 0.4452, 0.2114], ["O", "8f", 0.1947, 0.2695, 0.0467], ["O", "8f", 0.2144, 0.2866, 0.6331]], "relaxed_in": "r²SCAN", "starting_structure": "a calculated one from the Alexandria database"}, "values": {"refractive_index_at_long_wavelengths": 1.88, "electronic_permittivity": 3.53, "refractive_index_at_589_nm": 2.02, "refractive_index_at_589_nm_by_polarisation": {"along b": 1.95, "at 19° from a": 1.99, "at 16° from c": 2.13}, "birefringence_at_long_wavelengths": 0.137, "birefringence_at_589_nm": 0.186, "abbe_number": null, "onset_of_direct_absorption_at_1_per_μm_eV": 2.22, "onset_above_band_gap_eV": 0.06, "onset_of_direct_absorption_at_10_per_μm_eV": 2.98, "direct_absorption_at_589_nm_per_μm": 0, "efficiency_of_an_ideal_solar_cell_0.5_μm_thick_by_direct_absorption_percent": 14.7}, "ground_state": {"method": "r²SCAN", "program": "dft", "energy_above_hull_meV_per_atom": 104, "magnetic_order": "none"}, "notes_on_the_results": {"notes": ["The shift to HSE06's gap, of 1.43 eV, is probably set by d or f levels. It would then be false for the other transitions, and this spectrum far from the real one.", "Every transition is moved up by 1.43 eV, which makes the least direct gap 2.21 eV, as in HSE06. The band gap in HSE06 is 2.15 eV, and without phonons nothing is absorbed between the two.", "The transition across r²SCAN's least direct gap, at Γ, is forbidden or nearly so: its Kane energy 2|p|²/m is under 0.01 eV. No transition at that point up to 3.0 eV higher has a mean Kane energy of 1 eV.", "Some polarisation reaches 1 per μm at 2.21 eV, and at 2.87 eV all of them do, a spread of 0.66 eV. The first polarisation lies nearly perpendicular to the bc plane and the last at 22° from c, 78° apart. In between, the strongest absorption falls back to 1.2 per μm, at 2.42 eV.", "Up to 9 eV, the mean ε₂, smoothed by 0.1 eV, has peaks of 2.9 at 4.1 eV and 3.0 at 4.7 eV.", "The mean index rises by 0.0332 from 656 to 486 nm, for an Abbe number of 30.9, which doesn't count, since the crystal absorbs at or near those wavelengths.", "Sunlight (AM1.5G) offers 11.4 mA/cm² above the band gap of 2.15 eV, of which a film 500 nm thick on a mirror, with no reflection at its front, absorbs 8.7 by direct transitions. With only the radiative loss of a perfect absorber with that gap, a film's efficiency would be 14.7%. That is as uncertain as the absorption near the edge.", "The shift exceeds the gap that it corrects, so the strength of the absorption near the edge is uncertain.", "If this gap lies between the filled and the empty d levels of Cu, HSE06 may overstate it, since in pyrite it sets such levels over 1 eV farther apart than GW does (Zhang and Jiang, 2021, Front. Chem. 9, 747972). The onsets would then be too high, and the index too low.", "In hindsight, the test on AgO probably shows no error of HSE06's."], "on_the_method": {"known_error": "In our test on pyrite, in which so large a shift was set by d levels, this method put the edge of absorption over 1 eV too high."}}, "run_times": {"this_property": ["HSE06 single point with band energies (46 atoms, 36 k-points, bands at 4 k-points): 78 s on 32 vCPUs (Intel Xeon).", "r²SCAN single point with independent-particle optics (46 atoms, 72 k-points, 36-point k-mesh for the optics, 288 bands, k·p interpolation between the k-points): 88 s on 16 vCPUs (Intel Xeon).", "r²SCAN single point with independent-particle optics (46 atoms, 72 k-points, 1 k-point for the optics, 57 empty bands): 45 s on 16 vCPUs (Intel Xeon).", "Together these used 77 vCPU-minutes."]}}